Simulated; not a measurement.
{"formula": "SrCoO3", "space_group": "C2/c", "property": "band gap", "method": {"name": "HSE06, without phonons or spin–orbit coupling", "program": "dft", "known_error": "In our tests on 44 magnetic insulators of 3d metals, HSE06 missed the measured gap, mostly an edge of absorption, by 0.7 eV on average, and was usually too wide."}, "notes": ["Whether the gap is direct is judged in the zone of the magnetic cell, which is twice as large as the crystal's primitive cell and folds its bands.", "Excitations within a partly filled d shell can absorb light far below this gap.", "The remaining notes are on the crystal's structure and ground state.", "r²SCAN+U can choose the wrong magnetic order, or give one to a crystal that really has none."], "values": {"band_gap_eV": 2.92, "gap_type": "direct", "least_direct_gap_eV": 2.92, "sizes_of_the_largest_moments_within_atomic_spheres_μB": {"Co": 0.95}}, "measured": ["Measured on SrCoO3 (cubic perovskite, Pm-3m): ordered moment 2.1 μB (polycrystal, for Co, electrochemical synthesis).", "Measured on SrCoO3 (cubic perovskite, Pm-3m): ordered moment 2.5 μB (single crystal, for Co, high-pressure synthesis)."], "structure": {"cell": {"a": 5.441, "b": 9.309, "c": 4.824, "beta": 98.29}, "sites": [["Sr", "4e", 0, 0.3333, 0.25], ["Co", "4a", 0, 0, 0], ["O", "4e", 0, 0.8463, 0.25], ["O", "8f", 0.2304, 0.0764, 0.3001]], "relaxed_in": "r²SCAN+U (U = 2.3 eV on Co)", "starting_structure": "a calculated one from the Alexandria database"}, "ground_state": {"method": "r²SCAN+U", "program": "dft", "energy_above_hull_meV_per_atom": 7, "band_gap_eV": 1.76, "magnetic_order": "antiferromagnetic"}, "run_times": {"this_property": ["HSE06 single point with band energies (20 atoms, 45 k-points, bands at 7 k-points, spin-polarised): 79 s on 16 vCPUs (AMD EPYC)."]}}